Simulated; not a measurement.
{"film": "amorphous In–Ga–Zn oxide (In:Ga:Zn = 1:3:6)", "defect": "one added H", "method": "Plane-wave PAW DFT in VASP 6.6.1, with the potentials In_d, Ga_d_GW, Zn, O and H, at 450 eV, in a periodic amorphous cell of about 72 metal atoms, made self-consistent at the one k-point (¼, ¼, ¼). Each run begins with a rough one in PBEsol, which in a charged cell gives a BRMIX warning, as it starts from neutral atoms. Every run is a single point at a structure that r²SCAN relaxed in our DFT code, in a cell that a learned potential had quenched. A defect's structure is a minimum from a search about one site. It needn't be the lowest there, nor its charge the stable one. The cell has one defect for about 100 O, and a uniform background cancels any charge. Its O are matched to the perfect film's by the least movement, which also names any vacant site, and a distance from the defect is from the nearest of that site and its H. r²SCAN and LAK are meta-GGAs, and HSE06 is a screened hybrid. A shift is a core electron's binding energy, as XPS sees it, less its element's mean in the perfect cell. An initial-state shift has no hole, and is that of the depth of r²SCAN's 1s level, for the metals too. A shift with the hole comes from the cost in total energy of taking an electron from one atom's O 1s, In 3d, Ga 2p or Zn 2p shell and out of the cell, while the valence electrons relax, without spin, and the atoms and the other core electrons are held. That cost less the 1s level's depth is set against its mean over eight O, or two atoms of that metal, drawn at random from the perfect cell, and the difference is added to the initial-state shift. A defect's cell is aligned with the perfect one on the levels of the half of the atoms that lie furthest from the defect. The atoms described are any hydroxyl's O, the nearest metal to any H on metal and, where electrons are trapped, the nearby metal or pair of metals whose spheres gain most s electrons in r²SCAN. Beside an H, those must also match the metals that hold the electrons in our DFT code. If that leaves no O or no metal, the most changed one is added, which is that within 4 Å whose 1s level the defect moves most, up or down. In, Ga and Zn count as bonded to O within 2.65, 2.35 and 2.5 Å, and to H within 2.45, 2.2 and 2.25, and H to O within 1.3.", "film's_making": "The film is modelled by 8 cubic, periodic and stoichiometric cells of 154 atoms, with no surface and no hydrogen of their own. A learned potential cooled each from a melt, at 10 K/ps from 1,900 to 700 K, at no pressure. r²SCAN relaxed the cells to zero pressure, though a cube keeps a shear stress of about 1 GPa, and aged them: it put a vacancy (neutral, and +2) or a proton at each O, or a hydride beside each metal atom, relaxed, undid that and relaxed again, and kept any form that was over 0.04 eV lower with no O–O or metal–metal bond. A wider search can still find lower ones. A sputtered or ALD film isn't made so, and its structure may differ.", "known_errors": "An initial-state shift can have the wrong sign beside a defect: in our first 450 or so defects, r²SCAN's hole added 0.4 to 1.0 eV at a hydroxyl, and took 0.3 to 1.0 eV from a metal with trapped electrons, 0.2 ± 0.1 from a hydride's metal and 0.1 ± 0.2 from an O beside a vacancy. Beside a charged defect that was alone, with no free carriers, the shifts would be roughly 0.2 eV higher for each positive charge and lower for each negative one, which can be 100% of them, and that isn't added. The few drawn atoms leave the zero of the shifts with a hole unsure by about 0.04 eV, or 8% of a shift of 0.5 eV. In five defects' cells, a cutoff of 600 eV or four k-points moved r²SCAN's shifts by at most 0.01 eV, or 2% of their mean size. Between gases, such shifts were within about 5% of those of PySCF with all electrons, though each metal had only two or three gases. No larger cell was tried, and no second code has repeated a film.", "lab_check": "Against hydroxyls' measured O 1s shifts in eight crystalline hydroxides and oxyhydroxides, r²SCAN's were 14% (0.16 eV) off on average, mostly too small, which passes our bar of 25%. LAK's and HSE06's were 12% off. In amorphous InGaZnO₄, ZnGa₂O₄ and ZnAl₂O₄, seven separations of O 1s from a metal's line, less the same in that metal's own oxide, were 92% (0.23 eV) off in r²SCAN, which misses that bar, though the sources themselves scatter by 0.1 to 0.3 eV. The shifts of metal–metal bonds in GaSe and InSe had the right sign and were 33% too small, but are too few for a test. No shift at a vacancy or a hydride was checked.", "series": "XPS shifts: added H atoms in amorphous In–Ga–Zn oxide (In:Ga:Zn = 1:3:6)", "cell": {"name": "cell 1, site 99", "atoms_with_no_defect": "In7 Ga21 Zn42 O84", "side_Å": 12.53, "film's_density_g/cm³": 5.44}, "charge": "−1", "hydrogen_is": "a hydroxyl", "atoms_within_4_Å_of_the_defect_or_described_below,_by_their_numbers_in_this_cell,_xyz_in_Å": "H 154: 0.00 0.00 0.00; O 70: 0.91 -0.23 -0.25; O 82: -2.09 0.16 0.61; Zn 62: 0.83 -2.22 0.09; Zn 55: 1.85 0.67 1.37; O 133: -0.64 1.93 -1.49; O 129: 0.46 1.95 1.60; In 3: 0.58 0.54 -2.51; Zn 34: -2.30 0.84 -1.18; Zn 30: -1.35 1.38 1.95; Zn 44: 0.37 2.89 -0.03; O 102: -0.12 -2.46 1.76; O 103: 0.20 -2.76 -1.69; Zn 40: -0.02 -1.10 3.14; Zn 49: -0.93 -1.48 -2.98; O 99: 1.89 -0.51 2.92; O 137: 2.26 2.70 -1.00; O 79: -2.66 -0.62 -2.53; O 120: 3.69 0.60 0.65; O 131: 2.79 -2.54 0.51; Ga 21: -3.58 -0.82 1.07; O 117: -0.77 0.60 3.74; Zn 60: 3.71 -1.13 -0.49", "about_this_form": ["Its H is bonded as at charge +1, and metals nearby trap the two further electrons. Except in Ga-rich films with no In, such forms nearly always lie over their site's form at +1 in HSE06, even with the Fermi level at the conduction edge."], "atoms": [{"line": "O 1s of atom 70", "is": "a hydroxyl's O", "neighbours_(and_how_many_O_each_metal_has)": "Zn at 2.02 Å (5 O), Zn at 2.08 Å (4 O), In at 2.41 Å (3 O); H at 0.976 Å", "from_the_defect_Å": 0.98, "in_the_perfect_film": "Zn at 1.95 Å (4 O), Zn at 2.04 Å (4 O), In at 2.04 Å (4 O), Zn at 2.07 Å (5 O)", "moved_from_there_Å": 0.77, "initial-state_shift_in_r²SCAN_eV": 0.69, "of_which_the_change_from_the_perfect_film_eV": 0.45, "shift_with_the_hole_eV": {"r²SCAN": 1.19, "LAK": 1.34, "HSE06": 1.21}}, {"line": "In 3d of atom 3", "is": "a metal with a share of the trapped electrons", "neighbours": "O at 2.06, 2.11 and 2.41 Å; nearest metal Zn at 2.57 Å", "from_the_defect_Å": 2.63, "in_the_perfect_film": "O at 2.02, 2.04, 2.09 and 2.13 Å; nearest metal Zn at 3.21 Å", "moved_from_there_Å": 1.02, "s_electrons_gained_in_r²SCAN": 0.17, "initial-state_shift_in_r²SCAN_eV": 0.17, "of_which_the_change_from_the_perfect_film_eV": -0.29, "shift_with_the_hole_eV": {"r²SCAN": -0.37, "LAK": -0.37, "HSE06": -0.39}}], "other_atoms_within_4_Å": {"columns": "the atom (and its neighbours), its distance from the defect in Å, its initial-state shift in r²SCAN, and the change in that from the perfect film, in eV", "rows": ["O 82 (GaZn2) 2.18 -0.28 0.09", "Zn 62 (5 O, was 4 O) 2.37 0.00 -0.25", "Zn 55 (4 O) 2.40 0.04 0.06", "O 133 (InZn3) 2.52 0.11 -0.61", "O 129 (Zn3) 2.57 -0.62 -0.33", "Zn 34 (4 O) 2.71 -0.30 -0.03", "Zn 30 (4 O) 2.75 -0.33 -0.05", "Zn 44 (4 O, was 3 O) 2.91 -0.25 -0.96", "O 102 (GaZn3) 3.03 0.04 -0.17", "O 103 (GaZn3) 3.24 0.28 -0.40", "Zn 40 (4 O) 3.32 -0.16 0.04", "Zn 49 (3 O, was 4 O) 3.45 0.81 0.05", "O 99 (Zn4) 3.51 0.02 0.07", "O 137 (Ga2Zn, was InGa2) 3.66 0.29 -0.53", "O 79 (Zn4) 3.72 -0.06 -0.22", "O 120 (GaZn3) 3.79 0.49 0.40", "O 131 (GaZn3) 3.81 0.42 0.18", "Ga 21 (4 O) 3.83 -0.09 0.06", "O 117 (Zn4) 3.86 -0.20 -0.02", "Zn 60 (4 O, was 5 O) 3.91 0.26 0.27"]}, "initial-state_shifts_in_r²SCAN_of_the_cell's_83_O_other_than_a_hydroxyl's": {"mean_change_from_the_perfect_film_of_the_11_within_4_Å_eV": -0.14, "greatest_eV": {"here": 0.89, "at_the_same_sites_in_the_perfect_film": 0.93}, "number_over_+0.8_eV": {"here": 1, "at_the_same_sites_in_the_perfect_film": 2}}, "rough_addition_to_the_shifts_beside_the_defect_if_it_were_alone,_with_no_background_or_free_carriers,_as_a_point_charge_in_the_film's_calculated_static_permittivity_eV": -0.23, "mean_seconds_for_one_hole_on_16_vCPUs,_with_the_last_two_starting_from_r²SCAN's_orbitals": {"the start in PBEsol": 199, "r²SCAN": 266, "LAK": 365, "HSE06": 1939}, "run_times": ["r²SCAN ground state, with core levels and field gradients, in VASP, 2 runs (154 to 155 atoms): 390 to 414 s each on 16 vCPUs (Intel Xeon).", "single points with a core hole in r²SCAN, then LAK, then HSE06, in VASP, 2 runs (155 atoms): 2,426 to 3,118 s each on 16 vCPUs (AMD EPYC, Intel Xeon).", "LAK ground state, with core levels and field gradients, in VASP (155 atoms): 675 s on 16 vCPUs (AMD EPYC).", "HSE06 ground state, with core levels and field gradients, in VASP (155 atoms): 2,528 s on 16 vCPUs (AMD EPYC)."]}